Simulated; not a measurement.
{"formula": "Sn3As4", "space_group": "P-43m", "property": "lattice thermal conductivity", "of": {"temperature_K": 600}, "method": {"name": "the phonons' Boltzmann equation with three-phonon, four-phonon and isotope scattering, and wave-like tunnelling between branches, on forces from r²SCAN+rVV10", "program": "The DFT code, phono3py 4.13 and FourPhonon 1.3, with our own scripts for the force constants", "known_error": "In our test of r²SCAN near 300 K on 44 crystals that are bonded in three dimensions, it lay typically 13% above single crystals' measured values and 50% above polycrystals', and one in ten was off by a factor of 2."}, "notes": ["The conductivity is a mean over directions, for the perfect lattice as it is at 0 K, whether or not that survives to this temperature.", "The force constants were fitted to the forces in 84 randomly displaced supercells, with Born charges found by perturbation theory with r²SCAN.", "The strongest bonds set the cubic forces' share, which says little of a loosely held atom.", "The carriers' medians are weighted by the heat that each mode carries, and that of the free path needn't be the product of the other two. These medians follow whichever modes still carry the heat, so more scattering can raise them.", "Branches are counted from the lowest at each wavevector.", "The phonons' mesh has 1,331 wavevectors, and a listed mode's share of the heat is that of all its equivalent wavevectors together. The modes nearest Γ also stand for the longer waves that the mesh misses, so their shares, and those of the lowest frequencies, depend on the mesh. The four-phonon rates are sampled at random, so the lifetime and share of a mode that is scattered mostly that way can be far off.", "Tunnelling between branches is in the conductivity, and is left out of the shares of the heat and of the medians.", "Wavevectors q are in the reciprocal axes of the conventional cell.", "The values leave out spin–orbit coupling."], "caution": "The crystal's structure or ground state is in some doubt; see the notes after the results.", "structure": {"cell": {"a": 5.777}, "sites": [["Sn", "3c", 0, 0.5, 0.5], ["As", "4e", 0.2141, 0.2141, 0.2141]], "relaxed_in": "r²SCAN+rVV10", "starting_structure": "a calculated one from the Materials Project"}, "values": {"conductivity_W_per_m_K": 4.4, "isotopically_pure_conductivity_W_per_m_K": 4.5, "conductivity_in_100_nm_grains_W_per_m_K": 3.0, "frequency_below_which_heat_is_carried_in_100_nm_grains_cm-1": {"50%": 47, "90%": 103}, "percent_of_heat_by_the_lowest_three_branches_in_100_nm_grains": 63, "lattice_thermal_diffusivity_mm2_per_s": 3.0, "isochoric_heat_capacity_MJ_per_m3_K": 1.49, "heat_carriers": {"median_free_path_nm": 29, "median_speed_km_per_s": 1.7, "median_lifetime_ps": 18, "percent_of_heat_capacity_that_carries_half_the_heat": 2.6}, "frequency_below_which_heat_is_carried_cm-1": {"50%": 41, "90%": 83}, "percent_of_heat_by_frequency_cm-1": {"0 to 20": 19, "20 to 40": 28, "40 to 60": 27, "60 to 80": 15, "80 to 100": 4, "100 to 120": 2, "over 120": 5}, "percent_of_heat_by_branch": {"1": 22, "2": 23, "3": 28, "4": 3, "5": 3, "6": 5, "7 to 21": 17}, "modes_that_carry_the_most_heat": [{"branch": 3, "at": "q = (1/11, 0, 0)", "equivalent_wavevectors": 6, "frequency_cm-1": 18, "speed_km_per_s": 3.4, "lifetime_ps": 160, "percent_of_heat": 7.8}, {"branch": 1, "at": "q = (1/11, 1/11, 0)", "equivalent_wavevectors": 12, "frequency_cm-1": 12, "speed_km_per_s": 1.6, "lifetime_ps": 160, "percent_of_heat": 3.0}, {"branch": 3, "at": "q = (2/11, 1/11, 0)", "equivalent_wavevectors": 24, "frequency_cm-1": 41, "speed_km_per_s": 2.9, "lifetime_ps": 30, "percent_of_heat": 3.0}, {"branch": 3, "at": "q = (1/11, 1/11, 0)", "equivalent_wavevectors": 12, "frequency_cm-1": 28, "speed_km_per_s": 3.5, "lifetime_ps": 29, "percent_of_heat": 2.5}, {"branch": 2, "at": "q = (1/11, 0, 0)", "equivalent_wavevectors": 6, "frequency_cm-1": 12, "speed_km_per_s": 2.3, "lifetime_ps": 110, "percent_of_heat": 2.4}, {"branch": 1, "at": "q = (1/11, 0, 0)", "equivalent_wavevectors": 6, "frequency_cm-1": 12, "speed_km_per_s": 2.3, "lifetime_ps": 110, "percent_of_heat": 2.4}, {"branch": 1, "at": "q = (2/11, 1/11, 0)", "equivalent_wavevectors": 24, "frequency_cm-1": 22, "speed_km_per_s": 2.2, "lifetime_ps": 46, "percent_of_heat": 2.4}, {"branch": 3, "at": "q = (2/11, 1/11, 1/11)", "equivalent_wavevectors": 24, "frequency_cm-1": 47, "speed_km_per_s": 3.0, "lifetime_ps": 24, "percent_of_heat": 2.3}], "heat_capacity_weighted_anharmonic_linewidth_percent_of_frequency": 1.2, "cubic_forces_at_classical_thermal_displacements_percent_of_harmonic": 25, "four_phonon_percent_of_heat_carrying_phonons_scattering": 16, "tunnelling_percent_of_conductivity": 2}, "ground_state": {"method": "r²SCAN+rVV10", "program": "dft", "energy_above_hull_meV_per_atom": 14, "magnetic_order": "none"}, "notes_on_the_results": {"notes": ["The conductivity would be 22% higher without four-phonon scattering, and 1% lower in the relaxation-time approximation.", "Our own correction for the longest sound waves, which phono3py's mesh samples poorly, gives 9% of the conductivity.", "The grains' walls are taken to scatter every phonon. The conductivity in grains includes 0.10 W/(m K) of tunnelling, which was calculated again with the walls' scattering added to the modes' widths.", "By the fitted force constants, the lowest optical mode at Γ is 59 cm⁻¹, with 60% of its kinetic energy on Sn and 40% on As; and the lowest mode of the waves that double the cell, at R, is 24 cm⁻¹, with 55% of its kinetic energy on Sn and 45% on As. Under 40 cm⁻¹ the fit can be off by tens of cm⁻¹, and can hide a weak instability. A mode can be low because its atoms are heavy, so these shares needn't show which atom is held most loosely.", "A separate calculation of its harmonic spectrum, by frozen waves, found no imaginary mode at its own wavevectors.", "The remaining notes are on the crystal's structure and ground state.", "At its size, the gap in r²SCAN+rVV10 is typically 20 to 40% too narrow, by our tests, and can be under half the real one."]}, "run_times": {"this_property": ["Drawing of randomly displaced supercells: 1 s on 4 vCPUs (AMD EPYC).", "r²SCAN+rVV10 single point, 52 runs: from 5 s (35 atoms, 6 k-points) to 17 s (35 atoms, 16 k-points) on 16 vCPUs (AMD EPYC), summing to 8.3 min.", "r²SCAN+rVV10 single point, 36 runs: from 13 s (21 atoms, 2×2×2 k-mesh) to 24 s (28 atoms, 2×2×2 k-mesh) on 4 vCPUs (AMD EPYC), summing to 11 min.", "r²SCAN DFPT permittivity and Born charges with their ground state (7 atoms, 108 k-points, 500-point k-mesh for the density and further k-points of its own for the field's response): 80 s on 4 vCPUs (AMD EPYC).", "phono3py and FourPhonon, phonon Boltzmann transport with three-phonon scattering and randomly sampled four-phonon processes, after a fit of force constants to given forces (7 atoms, 1,331 three-phonon q-points): 66 s on 16 vCPUs (AMD EPYC).", "Together these used 3.3 vCPU-hours."]}}